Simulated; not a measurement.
{"formula": "YVO3", "space_group": "P2_1/c", "property": "electric field gradients and quadrupole couplings", "method": {"name": "r²SCAN+U (U = 1 eV on V)", "program": "dft", "known_error": "In our tests on 74 crystals, none a known magnet or with a U, 83 quadrupole couplings lay typically 10% from the measured ones, but small ones can be far off, and in four salts with nearly degenerate d orbitals Fe's Mössbauer splittings were mostly 1.6 to 3 times too large."}, "notes": ["The gradients are for atoms at rest. Vzz is the tensor's principal value of largest size. A coupling is the size of eQVzz/h, for the isotope's tabulated quadrupole moment Q (Stone, IAEA, INDC(NDS)-0833, 2021). A site's number counts its element's sites in the structure's order.", "The gradients are those of the magnetic state, whose order, uneven filling of the orbitals or slight distortion can give a site a gradient or an asymmetry that the structure's symmetry forbids. Where it makes a site's atoms differ, the largest is given. An NQR line leaves out the hyperfine field of that order, which would split it.", "The remaining notes are on the crystal's structure and ground state.", "In our tests on oxides, the gap in r²SCAN with a U missed measured ones by 0.5 eV on average, and was about as often too wide as too narrow.", "r²SCAN+U can choose the wrong magnetic order, or give one to a crystal that really has none.", "With a U, an order of the d orbitals can distort a crystal far more than it really does."], "caution": "The crystal's structure or ground state is in some doubt; see the notes after the results.", "structure": {"cell": {"a": 7.526, "b": 5.284, "c": 5.652, "beta": 90.08}, "sites": [["Y", "4e", 0.2501, 0.0213, 0.4293], ["V", "2a", 0, 0, 0], ["V", "2b", 0.5, 0, 0], ["O", "4e", 0.0561, 0.1954, 0.6898], ["O", "4e", 0.2502, 0.6117, 0.5394], ["O", "4e", 0.4417, 0.185, 0.7016]], "relaxed_in": "r²SCAN+U (U = 1 eV on V)", "starting_structure": "a measured one from the Crystallography Open Database"}, "values": {"sites": {"Y": {"Vzz_1e21_V_per_m2": -7.16, "asymmetry": 0.22}, "V1": {"Vzz_1e21_V_per_m2": -6.71, "asymmetry": 0.26, "Vzz_axis": "towards a neighbouring O", "isotope": "51V", "quadrupole_coupling_size_MHz": 8.44, "highest_NQR_line_MHz": 1.8}, "V2": {"Vzz_1e21_V_per_m2": -7.57, "asymmetry": 0.19, "Vzz_axis": "at 73° to its shortest bond (to O)", "isotope": "51V", "quadrupole_coupling_size_MHz": 9.52, "highest_NQR_line_MHz": 2.03}, "O1": {"Vzz_1e21_V_per_m2": -3.3, "asymmetry": 0.66, "isotope": "17O", "quadrupole_coupling_size_MHz": 2.04, "highest_NQR_line_MHz": 0.571}, "O2": {"Vzz_1e21_V_per_m2": 2.36, "asymmetry": 0.53, "isotope": "17O", "quadrupole_coupling_size_MHz": 1.46, "highest_NQR_line_MHz": 0.418}, "O3": {"Vzz_1e21_V_per_m2": 3.05, "asymmetry": 0.48, "isotope": "17O", "quadrupole_coupling_size_MHz": 1.89, "highest_NQR_line_MHz": 0.544}}}, "ground_state": {"method": "r²SCAN+U", "program": "dft", "energy_above_hull_meV_per_atom": 0, "magnetic_order": "antiferromagnetic"}, "notes_on_the_results": {"notes": ["By Löwdin's projections, V1's d orbitals hold 3.31 electrons, and dxy + dx²−y² − (dxz + dyz)/2 − dz² is −0.67, with z along the axis of Vzz; V2's d orbitals hold 3.31 electrons, and dxy + dx²−y² − (dxz + dyz)/2 − dz² is −0.67, with z along the axis of Vzz. These counts move charge from anions to cations, so they compare only between sites with like neighbours, and to about 0.03 electron. A positive imbalance makes Vzz more positive, but uneven p orbitals, which aren't counted, often outweigh it.", "The remaining notes are on the crystal's structure and ground state.", "The crystal's structure is within 0.1 Å of space group Pnma.", "The crystal's relaxation began in space group Pnma with 20 atoms in the primitive cell, and didn't keep that symmetry.", "The electrons with a U may settle in several states, and this is the lowest that a search found in this cell."]}, "run_times": {"this_property": ["r²SCAN+U single point with electric field gradients (20 atoms, 160 k-points, spin-polarised): 1.8 min on 16 vCPUs (Intel Xeon).", "r²SCAN+U single point (20 atoms, 160 k-points, spin-polarised): 74 s on 16 vCPUs (Intel Xeon).", "Together these used 49 vCPU-minutes."]}}